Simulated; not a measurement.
{"conductor": "CoAl (CsCl type)", "space_group": "Pm-3m (221)", "shape": "a free-standing wire along [110]", "atoms_in_the_bare_cut's_repeat": "Al42Co42", "nominal_diameter_nm_at_PBEsol's_lattice": 1.74, "series": ["The wires of CoAl (CsCl type) along [110]"], "about": "The ballistic conductance counts the channels that are open along the current, with the atoms at rest. It's the most that this perfect periodic structure could pass, with ideal contacts, and isn't a resistivity: a real line conducts far less once it's longer than a mean free path, and roughness can scatter its surface's states most.", "method": "Plane-wave PAW DFT in VASP, in PBEsol, r²SCAN and RPBE, at 450 eV, with the datasets Al and Co, about 11 Å of vacuum and no dipole correction. The structure is PBEsol's, and in r²SCAN and RPBE it's scaled evenly to that method's own bulk volume, without being relaxed again. The self-consistent run, which gives the work function, has a Gaussian smearing of 0.06 eV, and k-points that span 60 Å or more. In its fixed potential we took the bands and their slopes at 48 k-points in PBEsol, on a mesh that is 3 times as fine near the Fermi level. Our own script then continued each level linearly across its cell of that mesh, found the chemical potential at 300 K, and averaged the number of open channels over the electrons' energies. The bulk's values are calculated likewise, along the same direction. The nominal diameter and cross-section are those of a cylinder that holds the conductor's atoms at the bulk's mean volume for an atom. The excess energy is at 0 K, over as much of the bulk crystal as its atoms make. 1 fΩ m² is 10⁻¹⁵ Ω m², and one quantum is 77.5 µS.", "structure_found_by": "Of the round cuts of about this diameter through the crystal, we took the one that breaks the fewest bonds for its girth and keeps near the formula, by a count of bonds and not by DFT. It keeps PBEsol's bulk lattice along its axis, in the shortest repeat. PBEsol relaxed all its atoms, both as cut and from a shaken start with no symmetry. The shaken one ended no lower, to within 20 meV, so PBEsol then relaxed the other. Longer repeats and other packings weren't searched, so it needn't be the lowest form, and a real wire might reconstruct or break up. PBEsol's relaxation has 0.1 eV of smearing, and k-points that span 40 Å or more. With those it also tried a start with parallel moments and one with mixed signs. The cell is 0.380 eV lower with moments, so it was relaxed again with them, and the other methods start from those. Each method's final run also started from larger moments, whose state is taken, with no further relaxation, if it's over 3 meV lower. Another magnetic order may be lower still.", "tests": "Our sums gave free electrons' exact conductance within 1% in one, two and three dimensions, but they can miscount at a node or a small gap, usually upwards, unless the mesh there is very fine. Several metals' bulk conductances are within about 1% of those that a second code, our DFT code, gave by another method, and CoSi's and CuAl2's within 3%. A finer mesh moved most tested bulks' by at most about 1%. In six wires, of Cu, Ru, Mo, NiAl, CoSi and NbAs, a cutoff of 600 eV, 5 Å more vacuum or denser k-points in the self-consistent run moved r²SCAN's conductance by at most 1.3%, its excess energy by 0.2% and its work function by 0.09 eV (2%). Two other settings matter more. ", "lab_check": "The conductance hasn't been checked against measurements. The work functions missed our check, on 24 clean faces of ten elements, in films of 1.5 nm or more, against Derry, Kern and Worth's recommended values (as arXiv:1902.07811 quotes them). On average r²SCAN's were 0.28 eV (5.9%) off, PBEsol's 0.20 eV (4.2%) and RPBE's 0.41 eV (8.7%), mostly too low, where our mark was 5%. Their changes between faces were 38 to 43% off, against a mark of 35%, though about 89% had the right sign.", "results": {"PBEsol": {"ballistic_conductance_along": {"[110]": {"in_quanta_of_2e2_over_h": 8.79, "per_area_of_the_cross_section_per_fOhm_m2": 0.288, "the_bulk's_per_fOhm_m2": 0.436, "over_the_bulk's": 0.66, "quanta_with_the_chemical_potential_shifted_by_eV": {"-0.2": 10.0, "-0.1": 9.76, "+0.1": 9.69, "+0.2": 11.6}, "percent_in_the_up_spin": 51, "conductivity_over_the_bulk's_if_all_states_had_one_lifetime": 0.214}}, "density_of_states_at_the_chemical_potential_per_eV_and_atom_of_the_conductor": 0.57, "the_bulk's_density_of_states": 0.343, "work_function_eV": 4.37, "excess_energy_eV_per_atom": 0.476, "excess_energy_per_nominal_surface_J_m2": 2.94, "moments_in_the_atoms'_spheres_muB": {"least": -1.12, "most": 1.31, "sum": 6.13}}, "r²SCAN": {"lengths_scaled_by": 0.9994, "ballistic_conductance_along": {"[110]": {"in_quanta_of_2e2_over_h": 11.8, "per_area_of_the_cross_section_per_fOhm_m2": 0.386, "the_bulk's_per_fOhm_m2": 0.379, "over_the_bulk's": 1.02, "quanta_with_the_chemical_potential_shifted_by_eV": {"-0.2": 12.7, "-0.1": 12.2, "+0.1": 10.4, "+0.2": 10.1}, "percent_in_the_up_spin": 50, "conductivity_over_the_bulk's_if_all_states_had_one_lifetime": 0.621}}, "density_of_states_at_the_chemical_potential_per_eV_and_atom_of_the_conductor": 0.318, "the_bulk's_density_of_states": 0.299, "work_function_eV": 4.29, "excess_energy_eV_per_atom": 0.443, "excess_energy_per_nominal_surface_J_m2": 2.74, "moments_in_the_atoms'_spheres_muB": {"least": -1.72, "most": 1.71, "sum": 7.49}}, "RPBE": {"lengths_scaled_by": 1.0172, "ballistic_conductance_along": {"[110]": {"in_quanta_of_2e2_over_h": 9.76, "per_area_of_the_cross_section_per_fOhm_m2": 0.309, "the_bulk's_per_fOhm_m2": 0.419, "over_the_bulk's": 0.737, "quanta_with_the_chemical_potential_shifted_by_eV": {"-0.2": 10.8, "-0.1": 11.2, "+0.1": 9.24, "+0.2": 10.9}, "percent_in_the_up_spin": 48, "conductivity_over_the_bulk's_if_all_states_had_one_lifetime": 0.28}}, "density_of_states_at_the_chemical_potential_per_eV_and_atom_of_the_conductor": 0.519, "the_bulk's_density_of_states": 0.374, "work_function_eV": 4.19, "excess_energy_eV_per_atom": 0.398, "excess_energy_per_nominal_surface_J_m2": 2.38, "moments_in_the_atoms'_spheres_muB": {"least": -1.33, "most": 1.43, "sum": 6.57}}}, "agreement_on_the_conductance_per_area": {"[110]": {"range_across_methods_as_percent_of_their_mean": 30, "it_is": "within 3% of the bulk's in at least one method"}}, "inside_the_wire": {"about": "In PBEsol. The shares of the conductance along [110] weigh each state by its projections on the atoms' spheres, which favour d orbitals.", "a_bond_joins_atoms_of_the_ideal_cut_within_A": 2.93, "percent_of_the_bulk's_bonds_lost": 15, "mean_change_in_a_bond's_length_percent": -0.5, "widest_distance_across_between_nuclei_A": 16.7, "percent_of_atoms_that_lost_a_bond": 48, "percent_of_the_conductance_on_those": 71}, "structure_in_PBEsol": {"repeat_A": [[3.9926, 0.0, 0.0]], "currents'_directions": {"[110]": [1.0, 0.0, 0.0]}, "atoms_A": [["Co", 0.0, 6.04, 11.454], ["Al", 1.996, 6.04, 12.858], ["Co", 1.996, 8.01, 11.455], ["Al", 0.0, 8.009, 12.858], ["Co", 0.0, 6.03, 14.255], ["Al", 1.996, 6.032, 10.047], ["Co", 1.996, 8.019, 14.256], ["Al", 0.0, 8.018, 10.048], ["Co", 1.996, 4.072, 11.459], ["Al", 0.0, 4.044, 12.855], ["Al", 1.996, 10.006, 12.856], ["Co", 0.0, 9.978, 11.46], ["Co", 1.996, 4.076, 14.242], ["Al", 0.0, 4.053, 10.066], ["Co", 0.0, 6.047, 8.642], ["Al", 1.996, 6.035, 15.665], ["Al", 0.0, 8.014, 15.665], ["Co", 1.996, 8.004, 8.644], ["Al", 1.996, 9.997, 10.068], ["Co", 0.0, 9.974, 14.241], ["Co", 1.996, 4.055, 8.656], ["Al", 0.0, 4.017, 15.675], ["Al", 1.996, 10.032, 15.675], ["Co", 0.0, 9.995, 8.657], ["Co", 0.0, 2.07, 11.463], ["Al", 1.996, 2.068, 12.851], ["Co", 0.0, 6.013, 17.039], ["Al", 1.996, 6.016, 7.23], ["Co", 1.996, 8.036, 17.041], ["Al", 0.0, 8.034, 7.23], ["Al", 0.0, 11.982, 12.852], ["Co", 1.996, 11.979, 11.464], ["Co", 0.0, 2.074, 14.227], ["Al", 1.996, 2.076, 10.084], ["Al", 0.0, 11.975, 10.086], ["Co", 1.996, 11.976, 14.228], ["Co", 1.996, 4.072, 17.061], ["Al", 0.0, 4.046, 7.273], ["Co", 0.0, 9.977, 17.061], ["Al", 1.996, 10.004, 7.274], ["Co", 0.0, 2.087, 8.705], ["Al", 1.996, 2.115, 15.621], ["Al", 0.0, 11.934, 15.623], ["Co", 1.996, 11.963, 8.706], ["Co", 0.0, 6.045, 5.769], ["Al", 1.996, 6.117, 18.477], ["Co", 1.996, 8.007, 5.77], ["Al", 0.0, 7.93, 18.475], ["Al", 0.0, -0.077, 12.869], ["Co", 1.996, 0.148, 11.489], ["Co", 0.0, 1.996, 17.068], ["Al", 1.996, 2.005, 7.232], ["Al", 0.0, 3.953, 18.492], ["Co", 1.996, 4.016, 5.797], ["Al", 1.996, 10.099, 18.492], ["Co", 0.0, 10.035, 5.798], ["Al", 0.0, 12.045, 7.233], ["Co", 1.996, 12.049, 17.064], ["Co", 1.996, 0.159, 14.244], ["Al", 0.0, -0.092, 10.146], ["Co", 0.0, 13.902, 11.491], ["Al", 1.996, 14.127, 12.871], ["Co", 0.0, 13.891, 14.246], ["Al", 1.996, 14.141, 10.147], ["Co", 1.996, 0.155, 8.778], ["Al", 0.0, -0.037, 15.626], ["Co", 0.0, 5.852, 19.864], ["Al", 1.996, 5.985, 4.48], ["Co", 1.996, 8.199, 19.866], ["Al", 0.0, 8.066, 4.479], ["Co", 0.0, 13.895, 8.778], ["Al", 1.996, 14.088, 15.626], ["Al", 1.996, 2.105, 18.511], ["Co", 0.0, 2.095, 5.977], ["Al", 0.0, 11.949, 18.495], ["Co", 1.996, 11.954, 5.977], ["Co", 1.996, 4.296, 19.846], ["Al", 0.0, 3.942, 4.544], ["Co", 0.0, 9.746, 19.85], ["Al", 1.996, 10.108, 4.542], ["Al", 0.0, 0.066, 7.447], ["Co", 1.996, 0.27, 16.957], ["Co", 0.0, 13.793, 16.947], ["Al", 1.996, 13.985, 7.447]], "their_moments_muB": [0.04, 0.0, 0.03, 0.0, 0.06, 0.0, 0.05, 0.0, 0.04, 0.0, 0.0, -0.01, 0.05, 0.0, 0.08, 0.0, 0.0, 0.06, 0.0, 0.06, 0.08, 0.0, 0.0, -0.05, -0.02, 0.0, 0.08, 0.0, 0.08, 0.0, 0.0, -0.02, -0.1, 0.0, 0.0, 0.03, 0.11, 0.0, 0.12, 0.0, 0.05, 0.01, -0.01, -0.05, 0.12, -0.02, 0.18, -0.02, 0.0, 0.06, -0.35, 0.0, -0.01, -0.12, -0.02, 0.18, 0.0, 0.16, -0.24, 0.0, -0.07, 0.0, 0.26, 0.0, 0.07, 0.02, 1.3, 0.01, 1.3, 0.01, -0.05, -0.01, 0.0, -0.57, -0.03, 0.54, 1.28, 0.01, 1.31, -0.01, 0.0, -1.13, 1.13, 0.0]}, "run_times": ["PBEsol relaxation of a bulk crystal, in VASP (2 atoms): 5 s on 16 vCPUs (AMD EPYC).", "PBEsol bands of a bulk crystal, in VASP (2 atoms): 82 s on 16 vCPUs (AMD EPYC).", "r²SCAN relaxation of a bulk crystal, in VASP, 2 runs (2 atoms): 16 to 30 s each on 16 vCPUs (AMD EPYC).", "r²SCAN bands of a bulk crystal, in VASP (2 atoms): 194 s on 16 vCPUs (AMD EPYC).", "RPBE relaxation of a bulk crystal, in VASP, 2 runs (2 atoms): 6 to 12 s each on 16 vCPUs (AMD EPYC).", "RPBE bands of a bulk crystal, in VASP (2 atoms): 70 s on 16 vCPUs (AMD EPYC).", "PBEsol relaxation of a wire, in VASP, 4 runs (84 atoms): 1,690 to 25,097 s each on 32 vCPUs (AMD EPYC, Intel Xeon).", "PBEsol single point of a wire, in VASP, 3 runs (84 atoms): 4,262 to 5,631 s each on 32 vCPUs (AMD EPYC).", "PBEsol bands of a wire, in VASP (84 atoms): 22,380 s on 32 vCPUs (Intel Xeon).", "PBEsol single point of a bulk crystal, in VASP (2 atoms): 14 s on 16 vCPUs (AMD EPYC).", "r²SCAN bands of a wire, in VASP (84 atoms): 57,495 s on 32 vCPUs (AMD EPYC).", "r²SCAN single point of a wire, in VASP (84 atoms): 12,344 s on 32 vCPUs (AMD EPYC).", "r²SCAN single point of a bulk crystal, in VASP (2 atoms): 35 s on 16 vCPUs (Intel Xeon).", "RPBE bands of a wire, in VASP (84 atoms): 46,174 s on 32 vCPUs (Intel Xeon).", "RPBE single point of a wire, in VASP (84 atoms): 8,983 s on 32 vCPUs (Intel Xeon).", "RPBE single point of a bulk crystal, in VASP (2 atoms): 23 s on 16 vCPUs (AMD EPYC)."]}